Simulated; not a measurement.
{"formula": "Sr2PdCuIn4", "space_group": "Amm2", "property": "orbital make-up of the electronic states", "method": {"name": "r²SCAN, with Löwdin's projections of the states", "program": "our DFT code", "known_error": "In our tests on 61 crystals, our DFT code and VASP agreed within 0.05 eV on a centre and 1 point on a share nine times in ten, but another choice of orbitals often changes a share by 10 to 60% of itself, and typically moves a centre by 0.1 eV, or by 0.3 for an early metal's d and 0.7 for a metal's p."}, "notes": ["Our DFT code projects the states on free atoms' orbitals, made orthogonal by Löwdin's method, and our own script averages over energy, so counts and shares are approximate.", "A shell's centre is the mean energy of the middle 80% of its filled states, over all its element's atoms, and its marks are the means around their 10% and 90% points. Its count includes its share of the bonds, so a formally empty shell has one too.", "Energies are from the Fermi level, and states are counted down to −12 eV, or −17 for In 5s and In 5p. A shell may have gaps between its marks, so its centre is a mean and needn't be a level. Weight in a distant band can pull a mark far out, and the centre too.", "Densities of states are of both spins, and are converged to about 5%, except beside narrow peaks and in dips. Those at the Fermi level are averaged over about 0.1 eV, so beside a steep edge they take in its tail.", "The rest of the states lies in shells that aren't named, such as most elements' outer s, or in no orbital, as between the atoms. Most metals' empty p shells aren't projected on, so their neighbours' counts and shares take in part of that weight.", "The empty d shell of Sr is projected on for the shares, and not for the counts.", "The d shell of Sr is wide enough to take in part of the neighbours' states, so its weight at the Fermi level can be too high.", "These states are calculated without spin–orbit coupling, which would split In 5p."], "values": {"filled_shells": {"Pd 4d": {"electrons_per_atom": 9.4, "centre_eV": -3.17, "lower_mark_eV": -4.2, "upper_mark_eV": -2.1}, "Cu 3d": {"electrons_per_atom": 9.7, "centre_eV": -3.15, "lower_mark_eV": -3.6, "upper_mark_eV": -2.6}, "In 5s": {"electrons_per_atom": 1.3, "centre_eV": -5.51, "lower_mark_eV": -7.9, "upper_mark_eV": -1.6}, "In 5p": {"electrons_per_atom": 2.4, "centre_eV": -2.44, "lower_mark_eV": -6.1, "upper_mark_eV": -0.4}}, "states_at_the_fermi_level_per_eV_per_atom": 0.39, "mean_states_per_eV_per_atom_in_ranges_from_the_fermi_level": {"−1.5 to 0 eV": 0.47, "−0.3 to 0 eV": 0.42, "0 to 0.3 eV": 0.36, "0 to 1.5 eV": 0.37}, "shares_at_the_fermi_level_percent": {"In 5p": 53, "Sr 4d": 23, "In 5s": 9, "Pd 4d": 4, "Cu 3d": 2, "the rest": 8}, "states_at_the_fermi_level_per_eV_per_atom_of_its_element": {"Sr 4d": 0.36, "Pd 4d": 0.14, "Cu 3d": 0.076, "In 5s": 0.072, "In 5p": 0.41}}, "structure": {"cell": {"a": 7.804, "b": 4.466, "c": 11.335}, "sites": [["Sr", "2a", 0, 0, 0], ["Sr", "2b", 0.5, 0, 0.1126], ["Pd", "2a", 0, 0, 0.2775], ["Cu", "2b", 0.5, 0, 0.8318], ["In", "4c", 0.1989, 0, 0.7139], ["In", "4c", 0.3085, 0, 0.4008]], "relaxed_in": "r²SCAN", "starting_structure": "a calculated one from the Open Quantum Materials Database"}, "ground_state": {"method": "r²SCAN", "program": "our DFT code", "energy_above_hull_meV_per_atom": 37, "magnetic_order": "none"}, "notes_on_the_results": {"notes": ["Within 1.5 eV of the Fermi level the density of states, per eV and atom and averaged over about 0.1 eV, is highest (0.60) at −1.15 eV. Within 1.5 eV of the Fermi level it is lowest (0.32) at the lower end of that range."]}, "run_times": {"this_property": ["Our DFT code, r²SCAN single point with density of states, 2 runs (8 atoms, 405 k-points, 2,304-point k-mesh for the density of states): 48 to 58 s each on 16 vCPUs (AMD EPYC).", "Of these, the runs added for the analysis of the shells (methods run: r²SCAN) used 13 vCPU-minutes.", "Of these, the runs added for the analysis of the Fermi level (methods run: r²SCAN) used 15 vCPU-minutes.", "A calculation may also rest on runs that weren't added for it."]}}